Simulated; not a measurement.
{"formula": "Au2O(SeO3)2", "space_group": "Pba2", "property": "point defect", "of": {"defect": "N on O's site", "site": ["O", "4c", 0.1223, 0.6247, 0.3614]}, "method": {"name": "HSE06 supercell at one k-point, with the atoms held where r²SCAN+rVV10 left them after a search in PBEsol, and corrected for its size", "program": "VASP 6.6.1, with our DFT code for the band gap and the permittivities, and pydefect 0.10.1 for the correction", "known_error": "Only two deep acceptors' levels were checked, which were 0.06 and 0.13 eV deeper than measured."}, "notes": ["Only the nearest neighbours are listed, so longer bonds may be left out.", "The remaining notes are on the crystal's structure and ground state.", "In our tests on compounds of Rh, Ir, Pd, Pt or Au with oxygen or a halogen, the gap in r²SCAN+rVV10 was typically 30 to 50% narrower than HSE06's, which may itself be too wide."], "caution": "Some of these results are doubtful; see the notes after them.", "structure": {"cell": {"a": 6.911, "b": 11.419, "c": 3.977}, "sites": [["Au", "4c", 0.1927, 0.0645, 0], ["Se", "4c", 0.1059, 0.3271, 0.2644], ["O", "2a", 0, 0, 0.6879], ["O", "4c", 0.0324, 0.2107, 0.0148], ["O", "4c", 0.1223, 0.6247, 0.3614], ["O", "4c", 0.1587, 0.4173, 0.9298]], "relaxed_in": "r²SCAN+rVV10", "starting_structure": "a calculated one from the Materials Project"}, "values": {"host_band_gap_eV": 3.0, "stable_charges": [0, -1], "transition_levels": [{"charges": "0/-1", "above_valence_band_eV": 2.04, "below_conduction_band_eV": 0.95}]}, "ground_state": {"method": "r²SCAN+rVV10", "program": "our DFT code", "energy_above_hull_meV_per_atom": 5, "magnetic_order": "none"}, "notes_on_the_results": {"notes": ["Charges from +1 to −1 were calculated, in a supercell of 88 atoms whose images lie 10.5 Å apart. There, at one mean-value k-point, away from Γ, VASP relaxed ten defect structures with PBEsol, and then, with r²SCAN+rVV10, the best at each charge that the defect held. A relaxation stops, often at its first step in the second functional, once it is predicted to gain under 4 meV more in the first or 8 meV in the second, and that gain is counted. One that runs out of steps may have up to 50 meV left. The size correction (after Kumagai and Oba) uses a static permittivity of 4.3 to 9.6 by axis. Of three sites it is on the one that is lowest at a charge of −1, by 0.06 and 0.25 eV in PBEsol. Its other charges were started only there, and on another site its levels may differ. Of the four sites that O has, only three were calculated.", "VASP then ran HSE06 on three of the defect's structures and on the perfect cell, with the atoms held. Those are the states that were stable in r²SCAN or might become so, and the hybrid hasn't tested any other charge. The valence-band top is the perfect cell's highest level, moved by r²SCAN's step from its k-point to the true top, and the gap of 3.0 eV is HSE06's by our DFT code. These values leave out spin–orbit coupling, which widens the ground state's gap by 0.03 eV.", "As the Fermi level rises through the gap, the defect's charge goes from 0 to −1. (0/−1) lies 2.04 eV above the valence-band top and 0.95 eV below the conduction-band bottom. No positive state was found to be stable in the gap (though the crossing (+1/0) lies only 0.33 eV inside the valence band).", "Counting from the valence-band top, the study from r²SCAN+rVV10's energies, in the same gap, has (+1/0) at 0.38 eV; (0/−1) at 1.98 eV.", "At a charge of −1, it has 1 Se at 1.70 Å and 1 Au at 2.01 Å, where O had 1 Se at 1.71 Å and 1 Au at 2.04 Å. At a charge of 0, with one unpaired electron and 75% of the atoms' spin on one N, it has 1 Se at 1.81 Å and 1 Au at 1.99 Å, where O had 1 Se at 1.71 Å and 1 Au at 2.04 Å.", "At a charge of +1, HSE06 leaves a force of 1.4 eV/Å, net of any in the perfect cell, on an atom of a localised state that misses being stable by 0.33 eV, so that state might gain up to some tenths of an eV by relaxing.", "HSE06 often makes so wide a gap too narrow, by a few tenths of an eV or, in the widest, by over 2 eV, so levels may lie further from one edge or both than is given, and one just inside the true gap may be missed."]}, "run_times": {"this_property": ["Our DFT code, r²SCAN single point, 2 runs (22 atoms): 20 s (30 k-points) and 49 s (120 k-points) on 4 vCPUs (AMD EPYC).", "Our DFT code, r²SCAN single point with band energies (22 atoms, 30 k-points, bands at 72 k-points): 19 s on 16 vCPUs (AMD EPYC).", "Our DFT code, r²SCAN single point with band energies, 3 runs (22 atoms): from 22 s (30 k-points, bands at 8 k-points) to 32 s (30 k-points, bands at 26 k-points) on 4 vCPUs (AMD EPYC), summing to 81 s.", "Our DFT code, HSE06 single point with band energies (22 atoms, 30 k-points, bands at 2 k-points): 1.9 min on 16 vCPUs (AMD EPYC).", "Our DFT code, r²SCAN DFPT Γ-point phonons, permittivity and Born charges with their ground state (22 atoms, 48 k-points, further k-points of its own for the field's response): 12 min on 4 vCPUs (Intel Xeon Platinum 8124M).", "pydefect, finite-size charge corrections, 12 runs: 2 to 3 s each on 4 vCPUs, summing to 26 s.", "Its runs, timed or not, include those on the perfect crystal, and the semilocal search for the defect's structures."]}}